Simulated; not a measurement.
{"series": "Ions by the loss of X from TiMeX2, in the gas", "what_changes": "the ligand X", "about": "These values are gathered from the members' own records, and the series may have further members that aren't given here. A pair of members is compared in the methods that have both. The methods disagree on it if two put it in opposite orders, each by more than any stated margin, and it's otherwise too close to tell if one is within that margin. Signs are counted likewise. A percentage is null where the mean size is within the margin. Agreement between methods doesn't show that they're right.", "quantities": [{"quantity": "the threshold at 0 K of dissociative attachment, with the electron on what is lost, in eV", "methods_and_checks": ["A threshold is the least energy that an electron has to bring for the parts at rest, with no barrier or resonance calculated, and a negative one means that the step gives out energy. Single points in PySCF, in a triple-zeta basis with diffuse functions (quadruple zeta for CCSD(T)), on ωB97X-D3(BJ) structures, with a shared spin–orbit shift and, unless the value is vertical, zero-point energy. A member may never have been made. Each ion has the lowest form that any start reached. Other isomers weren't searched for, and may lie lower. Thresholds of attachment aren't checked against measurements."], "members": [{"member": "e⁻ + TiCp2Me → TiCpMe + Cp⁻ (X = Cp)", "ωB97M-V": 2.12, "PBE0-D3(BJ)": 2.15, "r²SCAN-D4": 2.25, "B2GP-PLYP-D3(BJ)": 2.28}, {"member": "e⁻ + TiMeF2 → TiMeF + F⁻ (X = F)", "ωB97M-V": 3.07, "PBE0-D3(BJ)": 3.09, "r²SCAN-D4": 3.24, "B2GP-PLYP-D3(BJ)": 3.1, "CCSD(T)": 3.26}, {"member": "e⁻ + TiMeCl2 → TiMeCl + Cl⁻ (X = Cl)", "ωB97M-V": 1.14, "PBE0-D3(BJ)": 1.24, "r²SCAN-D4": 1.36, "B2GP-PLYP-D3(BJ)": 1.3, "CCSD(T)": 1.38}], "agreement": {"margin": 0.05, "all methods": {"on_each_member's_sign": {"agree": 3, "disagree": 0}, "on_each_pair's_order": {"agree": 3, "disagree": 0}}, "PBE0-D3(BJ) against ωB97M-V": {"on_each_member's_sign": {"agree": 3, "disagree": 0}, "on_each_pair's_order": {"agree": 3, "disagree": 0}, "mean_difference": 0.05, "mean_absolute_difference_as_percent_of_the_mean_size": 2.4, "mean_absolute_difference_in_changes_between_members_as_percent_of_their_mean_size": 4.1}, "r²SCAN-D4 against ωB97M-V": {"on_each_member's_sign": {"agree": 3, "disagree": 0}, "on_each_pair's_order": {"agree": 3, "disagree": 0}, "mean_difference": 0.173, "mean_absolute_difference_as_percent_of_the_mean_size": 8.2, "mean_absolute_difference_in_changes_between_members_as_percent_of_their_mean_size": 4.7}, "B2GP-PLYP-D3(BJ) against ωB97M-V": {"on_each_member's_sign": {"agree": 3, "disagree": 0}, "on_each_pair's_order": {"agree": 3, "disagree": 0}, "mean_difference": 0.117, "mean_absolute_difference_as_percent_of_the_mean_size": 5.5, "mean_absolute_difference_in_changes_between_members_as_percent_of_their_mean_size": 6.7}, "CCSD(T) against ωB97M-V": {"on_each_member's_sign": {"agree": 2, "disagree": 0}, "on_each_pair's_order": {"agree": 1, "disagree": 0}, "mean_difference": 0.215, "mean_absolute_difference_as_percent_of_the_mean_size": 10.2, "mean_absolute_difference_in_changes_between_members_as_percent_of_their_mean_size": 2.6}}}, {"quantity": "the threshold at 0 K of dissociative ionisation, in eV", "methods_and_checks": ["A threshold is the least energy that an electron has to bring for the parts at rest, with no barrier or resonance calculated, and a negative one means that the step gives out energy. Single points in PySCF, in a triple-zeta basis with diffuse functions (quadruple zeta for CCSD(T)), on ωB97X-D3(BJ) structures, with a shared spin–orbit shift and, unless the value is vertical, zero-point energy. A member may never have been made. Each ion has the lowest form that any start reached. Other isomers weren't searched for, and may lie lower. The check that follows covers only the members that are marked as within it. On 16 measured thresholds of dissociative ionisation (of halomethanes, three hydrides and three carbonyls), ωB97M-V is off by a mean of 0.25 eV (2.1%), which passes the limit of 3% that was set beforehand, as do its trends."], "members": [{"member": "e⁻ + TiCp2Me → TiCpMe⁺ + Cp + 2 e⁻ (X = Cp)", "ωB97M-V": 10.11, "PBE0-D3(BJ)": 10.03, "r²SCAN-D4": 10.05, "B2GP-PLYP-D3(BJ)": 10.32}, {"member": "e⁻ + TiMeF2 → TiMeF⁺ + F + 2 e⁻ (X = F)", "ωB97M-V": 13.59, "PBE0-D3(BJ)": 13.52, "r²SCAN-D4": 13.73, "B2GP-PLYP-D3(BJ)": 13.69, "CCSD(T)": 13.86}, {"member": "e⁻ + TiMeCl2 → TiMeCl⁺ + Cl + 2 e⁻ (X = Cl)", "ωB97M-V": 12.08, "PBE0-D3(BJ)": 12.08, "r²SCAN-D4": 12.19, "B2GP-PLYP-D3(BJ)": 12.17, "CCSD(T)": 12.26}], "agreement": {"margin": 0.05, "all methods": {"on_each_member's_sign": {"agree": 3, "disagree": 0}, "on_each_pair's_order": {"agree": 3, "disagree": 0}}, "PBE0-D3(BJ) against ωB97M-V": {"on_each_member's_sign": {"agree": 3, "disagree": 0}, "on_each_pair's_order": {"agree": 3, "disagree": 0}, "mean_difference": -0.05, "mean_absolute_difference_as_percent_of_the_mean_size": 0.4, "mean_absolute_difference_in_changes_between_members_as_percent_of_their_mean_size": 2.3}, "r²SCAN-D4 against ωB97M-V": {"on_each_member's_sign": {"agree": 3, "disagree": 0}, "on_each_pair's_order": {"agree": 3, "disagree": 0}, "mean_difference": 0.0633, "mean_absolute_difference_as_percent_of_the_mean_size": 0.9, "mean_absolute_difference_in_changes_between_members_as_percent_of_their_mean_size": 5.7}, "B2GP-PLYP-D3(BJ) against ωB97M-V": {"on_each_member's_sign": {"agree": 3, "disagree": 0}, "on_each_pair's_order": {"agree": 3, "disagree": 0}, "mean_difference": 0.133, "mean_absolute_difference_as_percent_of_the_mean_size": 1.1, "mean_absolute_difference_in_changes_between_members_as_percent_of_their_mean_size": 3.4}, "CCSD(T) against ωB97M-V": {"on_each_member's_sign": {"agree": 2, "disagree": 0}, "on_each_pair's_order": {"agree": 1, "disagree": 0}, "mean_difference": 0.225, "mean_absolute_difference_as_percent_of_the_mean_size": 1.8, "mean_absolute_difference_in_changes_between_members_as_percent_of_their_mean_size": 6.0}}}, {"quantity": "the threshold at 0 K of dissociative attachment, with the electron on what remains, in eV", "methods_and_checks": ["A threshold is the least energy that an electron has to bring for the parts at rest, with no barrier or resonance calculated, and a negative one means that the step gives out energy. Single points in PySCF, in a triple-zeta basis with diffuse functions (quadruple zeta for CCSD(T)), on ωB97X-D3(BJ) structures, with a shared spin–orbit shift and, unless the value is vertical, zero-point energy. A member may never have been made. Each ion has the lowest form that any start reached. Other isomers weren't searched for, and may lie lower. Thresholds of attachment aren't checked against measurements."], "members": [{"member": "e⁻ + TiCp2Me → TiCpMe⁻ + Cp (X = Cp)", "note": "The doublet of TiCpMe⁻ lies too close to its quartet to be sure of its spin.", "ωB97M-V": 3.77, "PBE0-D3(BJ)": 3.55, "r²SCAN-D4": 3.48, "B2GP-PLYP-D3(BJ)": 3.91}, {"member": "e⁻ + TiMeF2 → TiMeF⁻ + F (X = F)", "note": "In the reference determinant of CCSD(T), TiMeF⁻ is a mixture of spins (⟨S²⟩ is 1.22, against 0.75 for a pure doublet), which makes CCSD(T) and B2GP-PLYP-D3(BJ) less sure.", "ωB97M-V": 5.68, "PBE0-D3(BJ)": 5.68, "r²SCAN-D4": 5.91, "B2GP-PLYP-D3(BJ)": 5.87, "CCSD(T)": 5.79}, {"member": "e⁻ + TiMeCl2 → TiMeCl⁻ + Cl (X = Cl)", "note": "The methods disagree on the spin of TiMeCl⁻: the quartet is lower in PBE0-D3(BJ) and r²SCAN-D4, by up to 0.11 eV. The relaxed TiMeCl⁻ is taken as the doublet in every method. In the reference determinant of CCSD(T), TiMeCl⁻ is a mixture of spins (⟨S²⟩ is 1.09, against 0.75 for a pure doublet), which makes CCSD(T) and B2GP-PLYP-D3(BJ) less sure.", "ωB97M-V": 3.75, "PBE0-D3(BJ)": 3.97, "r²SCAN-D4": 4.16, "B2GP-PLYP-D3(BJ)": 4.06, "CCSD(T)": 3.89}], "agreement": {"margin": 0.05, "all methods": {"on_each_member's_sign": {"agree": 3, "disagree": 0}, "on_each_pair's_order": {"agree": 2, "disagree": 0, "too_close_to_tell": 1}}, "PBE0-D3(BJ) against ωB97M-V": {"on_each_member's_sign": {"agree": 3, "disagree": 0}, "on_each_pair's_order": {"agree": 2, "disagree": 0, "too_close_to_tell": 1}, "mean_difference": 0.0, "mean_absolute_difference_as_percent_of_the_mean_size": 3.3, "mean_absolute_difference_in_changes_between_members_as_percent_of_their_mean_size": 22.8}, "r²SCAN-D4 against ωB97M-V": {"on_each_member's_sign": {"agree": 3, "disagree": 0}, "on_each_pair's_order": {"agree": 2, "disagree": 0, "too_close_to_tell": 1}, "mean_difference": 0.117, "mean_absolute_difference_as_percent_of_the_mean_size": 7.0, "mean_absolute_difference_in_changes_between_members_as_percent_of_their_mean_size": 36.3}, "B2GP-PLYP-D3(BJ) against ωB97M-V": {"on_each_member's_sign": {"agree": 3, "disagree": 0}, "on_each_pair's_order": {"agree": 2, "disagree": 0, "too_close_to_tell": 1}, "mean_difference": 0.213, "mean_absolute_difference_as_percent_of_the_mean_size": 4.8, "mean_absolute_difference_in_changes_between_members_as_percent_of_their_mean_size": 8.8}, "CCSD(T) against ωB97M-V": {"on_each_member's_sign": {"agree": 2, "disagree": 0}, "on_each_pair's_order": {"agree": 1, "disagree": 0}, "mean_difference": 0.125, "mean_absolute_difference_as_percent_of_the_mean_size": 2.7, "mean_absolute_difference_in_changes_between_members_as_percent_of_their_mean_size": 1.6}}}]}